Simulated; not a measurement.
{"formula": "C14H14N2O", "space_group": "P-1", "property": "band gap under pressure", "method": {"name": "r²SCAN+rVV10, from cells of slightly less and more volume with the shape and atoms relaxed, at 0 K", "program": "dft", "known_error": "In our tests of r²SCAN on nine mostly stiff crystals without moments, the gap's dE/d ln V was on average 1.0 eV from the measured one and its dE/dP 7 meV per GPa, though a soft crystal's error per GPa can be many times that."}, "notes": ["Its molecules, chains or layers are only weakly bound to one another, so the modulus, and any slope per GPa, is rough.", "The remaining notes are on the crystal's structure and ground state.", "In a crystal of molecules, the gap in r²SCAN+rVV10 was typically 35 to 45% narrower than by G₀W₀ in our tests."], "values": {"gap_slope_with_pressure_meV_per_GPa": -162, "gap_slope_with_log_volume_eV": 1.9, "least_direct_gap_slope_with_log_volume_eV": 1.63, "hydrostatic_bulk_modulus_GPa": 11.7}, "structure": {"cell": {"a": 7.014, "b": 7.7, "c": 11.883, "alpha": 97.85, "beta": 102.45, "gamma": 115.84}, "sites": [["C", "2i", 0.1137, 0.3644, 0.4072], ["C", "2i", 0.1313, 0.7956, 0.6557], ["C", "2i", 0.1865, 0.8308, 0.7885], ["C", "2i", 0.1943, 0.9939, 0.8577], ["C", "2i", 0.2195, 0.6904, 0.8433], ["C", "2i", 0.2201, 0.525, 0.7763], ["C", "2i", 0.229, 0.0276, 0.982], ["C", "2i", 0.2513, 0.7115, 0.9666], ["C", "2i", 0.274, 0.8963, 0.1523], ["C", "2i", 0.2809, 0.3021, 0.3787], ["C", "2i", 0.2807, 0.5742, 0.0257], ["C", "2i", 0.2944, 0.1443, 0.4401], ["C", "2i", 0.3, 0.7631, 0.2095], ["C", "2i", 0.3046, 0.5982, 0.1449], ["H", "2i", 0.1408, 0.396, 0.5036], ["H", "2i", 0.1406, 0.5029, 0.3819], ["H", "2i", 0.1391, 0.0021, 0.4069], ["H", "2i", 0.1631, 0.9359, 0.6323], ["H", "2i", 0.1747, 0.1057, 0.8176], ["H", "2i", 0.2385, 0.7447, 0.6241], ["H", "2i", 0.2372, 0.248, 0.2818], ["H", "2i", 0.2702, 1.0278, 0.1938], ["H", "2i", 0.2814, 0.4469, 0.9748], ["H", "2i", 0.3161, 0.7864, 0.3037], ["H", "2i", 0.327, 0.4904, 0.1879], ["H", "2i", 0.3286, 0.1958, 0.5363], ["H", "2i", 0.4276, 0.1143, 0.4265], ["H", "2i", 0.4453, 0.434, 0.4058], ["O", "2i", 0.2421, 0.1708, 0.0497], ["N", "2i", 0.2181, 0.3876, 0.7205], ["N", "2i", 0.2515, 0.8733, 0.0331]], "relaxed_in": "r²SCAN+rVV10", "starting_structure": "a measured one from the Crystallography Open Database"}, "ground_state": {"method": "r²SCAN+rVV10", "program": "dft", "energy_above_hull_meV_per_atom": 175, "band_gap_eV": 2.21, "magnetic_order": "none"}, "notes_on_the_results": {"notes": ["With 2% less and more volume (steps of 0.02 in ln V), and the shape and atoms relaxed, the pressure changes by +0.26 and −0.21 GPa, which is a bulk modulus of 11.7 GPa. Each 1% of volume changes a by 0.37%, b by 0.14% and c by 0.44%, and the angles too.", "The r²SCAN+rVV10 gap changes by −39 meV when squeezed and by +37 meV when stretched, so dE/d ln V is 1.90 eV and dE/dP is −161.5 meV per GPa.", "The least direct gap changes by −34 meV when squeezed and by +32 meV when stretched, so its dE/d ln V is 1.63 eV and its dE/dP is −139.0 meV per GPa."]}, "run_times": {"this_property": ["r²SCAN+rVV10 relaxation in a fixed cell, 11 runs (62 atoms, 90 k-points): from 36 s (1 step) to 3.0 min (8 steps) on 16 vCPUs, summing to 17 min.", "r²SCAN+rVV10 single point with band energies, 3 runs (62 atoms, 18 k-points, bands at 39 k-points): 19 to 33 s each on 16 vCPUs (Intel Xeon), summing to 80 s.", "Together these used 4.8 vCPU-hours."]}}